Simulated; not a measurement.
{"formula": "Sc2Pd8Au", "space_group": "C2/m", "property": "Bader charges", "method": {"name": "r²SCAN, with Bader's analysis of the density", "program": "our DFT code", "known_error": "In our tests on over 100 crystals, our DFT code's and VASP's mean charges of an element differed by 0.01 e in the median, and by about 0.3 e at most, in perchlorates, where our DFT code's match a calculation with all the electrons."}, "notes": ["Sites are numbered by element in the order of the structure's list, and are given only where an element's atoms differ by 0.05 e or more.", "A Bader charge is not an oxidation state: in a salt it's usually smaller, and in an alloy it also counts how the atoms share the space.", "Our own script averages the atoms' charges, and gives any maximum of the density on a bond between two like atoms of a non-metal or metalloid to those atoms.", "Electrons between the atoms, as in an electride, count as an atom's unless the density has a maximum there.", "The values leave out spin–orbit coupling."], "values": {"mean_charges_e": {"Sc": 1.63, "Pd": -0.38, "Au": -0.22}, "charges_of_unlike_sites_e": {"Pd1": -0.43, "Pd2": -0.42, "Pd3": -0.48, "Pd4": -0.19}, "mean_basin_volumes_Å3": {"Sc": 9.9, "Pd": 17.2, "Au": 18.1}}, "structure": {"cell": {"a": 14.195, "b": 4.061, "c": 6.358, "beta": 107.12}, "sites": [["Sc", "4i", 0.2819, 0, 0.3358], ["Pd", "4i", 0.0961, 0, 0.4532], ["Pd", "4i", 0.1767, 0, 0.9075], ["Pd", "4i", 0.3544, 0, 0.8024], ["Pd", "4i", 0.4584, 0, 0.2755], ["Au", "2a", 0, 0, 0]], "relaxed_in": "r²SCAN", "starting_structure": "a calculated one from the Alexandria database"}, "ground_state": {"method": "r²SCAN", "program": "our DFT code", "energy_above_hull_meV_per_atom": 87, "magnetic_order": "none"}, "run_times": {"this_property": ["Our DFT code, r²SCAN single point with Bader charges (11 atoms, 540 k-points): 17 s on 16 vCPUs (Intel Xeon)."]}}